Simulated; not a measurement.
{"formula": "C6H4PbS2", "space_group": "P2_1/c", "property": "electric field gradients and quadrupole couplings", "method": {"name": "r²SCAN+rVV10", "program": "dft", "known_error": "In our tests on 74 crystals, 83 quadrupole couplings of various elements lay typically 10% from the measured ones, and within 25% four times in five, though small ones can be far off."}, "notes": ["The gradients are for atoms at rest. Vzz is the tensor's principal value of largest size. A coupling is the size of eQVzz/h, for the isotope's tabulated quadrupole moment Q (Stone, IAEA, INDC(NDS)-0833, 2021). A site's number counts its element's sites in the structure's order.", "Spin–orbit coupling is left out, which can move the gradients at and beside Pb. In our tests it moved some heavy elements' by next to nothing, and Bi's in Bi₂Se₃ by over half.", "We haven't compared a gradient at Pb with measurement, so the known error doesn't cover it.", "Our tests had no ²H. Where water or a CH₃, NH₃ or NH₄ group turns, a measured coupling is an average, and can be far smaller.", "The remaining notes are on the crystal's structure and ground state.", "Without spin–orbit coupling, the gap in r²SCAN+rVV10 of a compound of Pb, Bi or Po can be far wider than the real one, as it is in PbTe and Bi₂Te₃.", "With spin–orbit coupling a gap in r²SCAN+rVV10 is usually too narrow, so it needn't be nearer the real one than the gap without."], "values": {"sites": {"Pb": {"Vzz_1e21_V_per_m2": 14.1, "asymmetry": 0.49}, "C1": {"Vzz_1e21_V_per_m2": 2.58, "asymmetry": 0.15}, "C2": {"Vzz_1e21_V_per_m2": -2.58, "asymmetry": 0.19}, "C3": {"Vzz_1e21_V_per_m2": 2.77, "asymmetry": 0.15}, "C4": {"Vzz_1e21_V_per_m2": 2.5, "asymmetry": 0.16}, "C5": {"Vzz_1e21_V_per_m2": 2.66, "asymmetry": 0.14}, "C6": {"Vzz_1e21_V_per_m2": -2.56, "asymmetry": 0.22}, "H1": {"Vzz_1e21_V_per_m2": 2.84, "asymmetry": 0.07, "isotope": "2H", "quadrupole_coupling_size_MHz": 0.196, "highest_NQR_line_MHz": 0.15}, "H2": {"Vzz_1e21_V_per_m2": 2.85, "asymmetry": 0.06, "isotope": "2H", "quadrupole_coupling_size_MHz": 0.197, "highest_NQR_line_MHz": 0.151}, "H3": {"Vzz_1e21_V_per_m2": 2.86, "asymmetry": 0.07, "isotope": "2H", "quadrupole_coupling_size_MHz": 0.197, "highest_NQR_line_MHz": 0.152}, "H4": {"Vzz_1e21_V_per_m2": 2.85, "asymmetry": 0.06, "isotope": "2H", "quadrupole_coupling_size_MHz": 0.197, "highest_NQR_line_MHz": 0.151}, "S1": {"Vzz_1e21_V_per_m2": 16.1, "asymmetry": 0.49, "Vzz_axis": "towards a neighbouring C", "isotope": "33S", "quadrupole_coupling_size_MHz": 27.1, "highest_NQR_line_MHz": 14.1}, "S2": {"Vzz_1e21_V_per_m2": 16.1, "asymmetry": 0.14, "Vzz_axis": "towards a neighbouring C", "isotope": "33S", "quadrupole_coupling_size_MHz": 27.0, "highest_NQR_line_MHz": 13.5}}}, "structure": {"cell": {"a": 7.41, "b": 5.157, "c": 17.494, "beta": 92.41}, "sites": [["Pb", "4e", 0.2485, 0.1281, 0.2496], ["C", "4e", 0.0484, 0.6817, 0.9459], ["C", "4e", 0.0532, 0.5346, 0.0774], ["C", "4e", 0.1015, 0.7149, 0.0222], ["C", "4e", 0.398, 0.1869, 0.9607], ["C", "4e", 0.4399, 0.2165, 0.0383], ["C", "4e", 0.4579, 0.53, 0.4213], ["H", "4e", 0.0876, 0.6756, 0.4041], ["H", "4e", 0.1813, 0.6174, 0.5392], ["H", "4e", 0.3168, 0.1654, 0.4315], ["H", "4e", 0.3931, 0.113, 0.5676], ["S", "4e", 0.1211, 0.5866, 0.1742], ["S", "4e", 0.4013, 0.5801, 0.3234]], "relaxed_in": "r²SCAN+rVV10", "starting_structure": "a measured one from the Crystallography Open Database"}, "ground_state": {"method": "r²SCAN+rVV10", "program": "dft", "energy_above_hull_meV_per_atom": 177, "magnetic_order": "none"}, "notes_on_the_results": {"notes": ["By Löwdin's projections, S1's p orbital along the axis of Vzz holds 1.11 electrons, and the two across it 1.66 each on average; S2's p orbital along the axis of Vzz holds 1.11 electrons, and the two across it 1.65 each on average. These counts move charge from anions to cations, so they compare only between sites with like neighbours, and to about 0.03 electron. In our tests such counts followed large changes of a gradient, but not always those of about 10%."]}, "run_times": {"this_property": ["r²SCAN+rVV10 single point with electric field gradients (52 atoms, 60 k-points): 18 s on 16 vCPUs (AMD EPYC).", "r²SCAN+rVV10 single point (52 atoms, 60 k-points): 27 s on 16 vCPUs (AMD EPYC).", "Together these used 12 vCPU-minutes."]}}